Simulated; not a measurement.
{"formula": "BAsO4", "space_group": "I-4", "property": "large polarons", "method": {"name": "r²SCAN, by Fröhlich's model and Feynman's solution of it, from the band masses, the Born charges and the vibrations at Γ", "program": "dft", "known_error": "In our tests on six simple semiconductors and halides, the electrons' coupling lay within 20% of the value that follows from measurements in five (listed by Devreese, arXiv:cond-mat/0004497) and was half of it in CuCl (whose measured phonon we took from memory), and holes, edges of d or f bands and compounds of Pb, Bi or Po weren't tested."}, "notes": ["Spin–orbit coupling is left out. Where the edge is made of the p, d or f levels of As, it can change a mass severalfold, and the other values change with the mass.", "Masses are in electron masses, at the polar phonons' energy from each band edge, and α is the Fröhlich coupling. The model leaves out short-range forces, which can trap a carrier whatever its α.", "Here k is in the reciprocal vectors of the cell that is given.", "The remaining notes are on the crystal's structure and ground state.", "The gap in r²SCAN is typically 20 to 30% too narrow, by our tests."], "structure": {"cell": {"a": 4.486, "c": 6.813}, "sites": [["B", "2a", 0, 0, 0], ["As", "2c", 0, 0.5, 0.25], ["O", "8g", 0.1579, 0.2246, 0.1175]], "relaxed_in": "r²SCAN", "starting_structure": "a measured one from the Crystallography Open Database"}, "values": {"electron_frohlich_coupling": 1.6, "electron_polaron_binding_meV": 168, "electron_polaron_mass_m_e": 0.9, "hole_frohlich_coupling": null, "hole_polaron_binding_meV": null, "hole_polaron_mass_m_e": null, "mean_longitudinal_polar_phonon_meV": 103}, "ground_state": {"method": "r²SCAN", "program": "dft", "energy_above_hull_meV_per_atom": 0, "magnetic_order": "none"}, "notes_on_the_results": {"notes": ["ε∞ is 2.85 and ε₀ is 5.43, and 1/ε∞ − 1/ε₀, as a mean over directions, is 0.166. The longitudinal polar modes that screen most lie between 51 and 138 meV.", "Electrons, at Γ: the conductivity mass is 0.67, and α uses ⟨√m⟩² = 0.67. Summed over the polar modes, α is 1.60, and with a mean phonon of 103 meV the length √(ħ/2mω) is 7.5 Å. The polaron is bound by 168 meV, and its mass is 0.90.", "Holes, at the zone-boundary point k = (0.5, 0, 0.5): the conductivity mass is 2.4, and α uses ⟨√m⟩² = 2.6. Summed over the polar modes, α is 3.14, and with a mean phonon of 103 meV the length √(ħ/2mω) is 3.8 Å. The polaron is bound by 338 meV, and its mass is 5.1. By direction and band, the masses run from about 1.5 to 4.9 or more, so one mass stands for them only roughly. So heavy a carrier, with so short a length, may really be a small polaron, which this model doesn't describe. None of these numbers for the holes counts as a value, since in r²SCAN another valley at the zone-boundary point k = (0, 0, 1), or a flat stretch of the band, lies within 0.05 eV of their edge, and the model leaves that out.", "The remaining notes are on the crystal's structure and ground state.", "An estimate puts this formula's other structure higher. It rests on a stored DFT result in the DFT code's r²SCAN+rVV10, shifted by a fit to the scale of the DFT code's r²SCAN. Only the shift depends on a structure that a learned potential relaxed."]}, "run_times": {"this_property": ["r²SCAN DFPT Γ-point phonons, permittivity and Born charges with their ground state (6 atoms, 5×5×5 k-mesh, 5×5×5 k-mesh for the density and further k-points of its own for the field's response): 17 s on 4 vCPUs (AMD EPYC).", "r²SCAN single point with band energies, 5 runs (6 atoms, 5×5×5 k-mesh): from 4 s (bands at 3 k-points) to 9 s (bands at 189 k-points) on 4 vCPUs, summing to 28 s.", "Together these used 3.0 vCPU-minutes."]}}